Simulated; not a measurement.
{"formula": "Al4SbAs3", "space_group": "P-43m", "property": "phonon-limited carrier mobility", "of": {"carriers": "holes"}, "method": {"name": "Iterated Boltzmann equation with all phonons and electron–phonon matrix elements in PBEsol at the structure given, dipoles and quadrupoles included, on bands that our own script fitted to HSE06's, with spin–orbit coupling in the bands but not in the permittivities", "program": "ABINIT 10.8.3, and our DFT code for HSE06's bands", "known_error": "It leaves out defects, dopants and two-phonon scattering, and in our tests on ten mobilities it gave 0.7 to 3.2 times the measured value, and typically 1.7 times."}, "notes": ["The mobility is the ordered model's. Order can split the bands' edges, and scattering by disorder is left out, so the disordered alloy's may be several times lower.", "The remaining notes are on the crystal's structure and ground state.", "Without spin–orbit coupling, a narrow gap in r²SCAN+rVV10 of a compound of Sb, Te, Hg or Tl can be too wide as well as too narrow.", "With spin–orbit coupling a gap in r²SCAN+rVV10 is usually too narrow, so it needn't be nearer the real one than the gap without."], "structure": {"cell": {"a": 5.79}, "sites": [["Al", "4e", 0.2591, 0.2591, 0.2591], ["Sb", "1a", 0, 0, 0], ["As", "3c", 0, 0.5, 0.5]], "relaxed_in": "r²SCAN+rVV10", "starting_structure": "an ordered model of a disordered alloy, made by putting other elements into a structure from the Materials Project or the Crystallography Open Database and relaxing it with the learned potential PET-OMat"}, "values": {"drift_mobility_300K_cm2_per_V_s": 290, "weighted_mobility_300K_cm2_per_V_s": 200, "diffusion_coefficient_300K_cm2_per_s": 7.5, "momentum_relaxation_time_300K_fs": 84, "acoustic_branches_share_of_resistance_to_nearest_5_percent": 30, "conductivity_mass_300K_in_electron_masses": 0.5, "density_of_states_mass_of_all_valleys_300K_in_electron_masses": 0.78, "effective_density_of_states_300K_1e19_per_cm3": 1.7, "modelled_seebeck_coefficient_at_1e18_per_cm3_300K_microvolt_per_K": 400, "modelled_highest_power_factor_300K_microwatt_per_cm_K2": 20, "electronic_permittivity": 9.0, "static_permittivity": 10.9, "highest_phonon_energy_meV": 48}, "ground_state": {"method": "r²SCAN+rVV10", "program": "our DFT code", "energy_above_hull_meV_per_atom": 30, "magnetic_order": "none"}, "notes_on_the_results": {"notes": ["The holes lie in one valley at Γ. The band's next maximum is 0.54 eV further from the gap, in one valley at R. The band nearest the gap holds 92% of the holes, and the next bands hold the rest.", "The permittivities are PBEsol's, with its gap widened by 0.71 eV, as much as HSE06 widens it between PBEsol's edges. 1/ε∞ − 1/ε₀, together with the polar phonons' energy, sets how strongly those of long wavelength scatter. At shorter wavelengths the scattering keeps more of PBEsol's own screening.", "The Seebeck coefficient and the power factor are from a model with these carriers alone, in which the conductivity is a power of the energy, fitted to the Boltzmann equation's solution. The power factor is the highest within the doping that the model covers, at about 2 × 10¹⁹ per cm³. The model leaves out scattering by dopants, screening by their carriers, and phonon drag. In our tests on 19 samples of seven crystals, within the doping that it covers, the model gave 0.3 to 1.4 times the measured Seebeck coefficients, and typically 0.8 times. It gave 1.2 to 6 times four measured power factors. With a third as many wavevectors the power factor is 17% higher.", "With PBEsol's own bands (conductivity mass 0.53 mₑ) and electronic permittivity (10.5), the mobility would be about the same. With a third as many wavevectors for the carriers, the mobility is 7% higher."]}, "run_times": {"this_property": ["ABINIT, PBEsol search for band valleys with its ground state (8 atoms, bands with spin–orbit coupling): 4.8 min on 32 vCPUs (Intel Xeon).", "ABINIT, PBEsol DFPT electron–phonon coupling with its ground state and iterative Boltzmann mobilities (8 atoms, 3×3×3 q-mesh, k-meshes up to 38×38×38 near the band edge, bands with spin–orbit coupling): 62 min on 60 vCPUs (Intel Xeon)."]}}